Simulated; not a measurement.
{"formula": "Rb3As5O9", "space_group": "P31m", "property": "relaxed structure and formation energy", "method": {"name": "r²SCAN", "program": "dft", "known_error": "On oxides and halides in our tests, it missed measured formation enthalpies by 0.07 eV per atom and volumes by 1% on average. Its competing phases and elements may have used any of our builds. Put on one zero, their energies agreed within 0.13 meV per atom in nine of ten, but about one magnetic run in fifty ended in another state."}, "notes": ["A learned potential took the relaxation's first steps, and DFT finished it. No distortion of lower symmetry was looked for, except any that an order of spins or orbitals brings, so the crystal may be unstable against one.", "The hull is built from a list of measured and predicted phases of these elements, in the same method. Most of those were relaxed by a learned potential and then loosely by DFT, which in a few left the potential's cell as it was.", "A label such as As1 counts that element's sites, in the structure's order.", "The formation energy is relative to bcc Rb, black As (not its usual form) and O₂ molecules.", "Our list of phases has no other structure of this formula, so none was compared.", "The gap in r²SCAN is typically 20 to 30% too narrow, by our tests."], "structure": {"cell": {"a": 8.431, "c": 5.754}, "sites": [["Rb", "3c", 0.3823, 0, 0], ["As", "2b", "1/3", "2/3", 0.4819], ["As", "3c", 0.7457, 0, 0.5118], ["O", "3c", 0.6816, 0, 0.2357], ["O", "6d", 0.1874, 0.7212, 0.6469]], "relaxed_in": "r²SCAN", "before_relaxation": {"source": "a guess, made by putting other elements into another crystal's structure, and relaxing or resizing it with learned potentials", "space_group": "P31m", "cell": {"a": 8.369, "c": 5.826}, "sites": [["Rb", "3c", 0.3814, 0, 0], ["As", "2b", "1/3", "2/3", 0.4858], ["As", "3c", 0.7481, 0, 0.5122], ["O", "3c", 0.6798, 0, 0.2408], ["O", "6d", 0.1884, 0.7245, 0.6488]]}}, "values": {"formation_energy_eV_per_atom": -1.524, "energy_above_hull_meV_per_atom": 7, "cohesive_energy_eV_per_atom": 4.0, "band_gap_eV": 3.57, "gap_is_direct": false, "least_direct_gap_eV": 3.62, "density_g_per_cm3": 3.63, "volume_Å3_per_atom": 20.83, "magnetic_order": "none", "dimensions_of_bonding": 3, "is_polar": true, "nearest_neighbours_Å": {"As–O": 1.68, "Rb–O": 2.86}, "neighbours": {"Rb": "7 O at 2.86 to 3.28 Å and 2 As at 3.82 Å [6 more As at 3.97 to 4.09 Å]", "As1": "3 O at 1.79 Å and 3 Rb at 3.82 Å", "As2": "3 O (1 at 1.68 and 2 at 1.86 Å) [AsO₃ trigonal pyramid]", "O1": "1 As at 1.68 Å and 3 Rb (1 at 2.86 and 2 at 3.28 Å)", "O2": "2 As at 1.79 and 1.86 Å (123° apart) and 2 Rb at 2.91 and 3.21 Å"}, "lowest_mixture_of_other_formulas": [{"formula": "RbAsO2", "space_group": "Pbcm", "share_of_atoms": 0.706, "formation_energy_eV_per_atom": -1.642, "structure_is_from": "the Materials Project"}, {"formula": "As2O3", "space_group": "P2_1/c", "share_of_atoms": 0.294, "formation_energy_eV_per_atom": -1.265, "structure_is_from": "the Materials Project"}], "energy_above_that_mixture_meV_per_atom": 7}, "notes_on_the_results": {"notes": ["Through its 3 O, As1 shares corners with 3 As (As–O–As 123°). Through its 3 O, As2 shares corners with 2 As (As–O–As 123°). That count leaves out Rb.", "The relaxed crystal is itself among the listed phases, one built by analogy with a form of Cs₃As₅O₉.", "No moments survive from a start with parallel spins.", "The band gap is indirect, from Γ to A. The least direct gap lies at A."]}, "run_times": {"relaxation_and_ground_state": ["The learned potential PET-MAD, first guess at the structure, which DFT may not use (17 atoms): 11 s on 4 vCPUs (AMD EPYC).", "r²SCAN single point, 2 runs (17 atoms): 29 s (36 k-points, spin-polarised) and 44 s (175 k-points) on 4 vCPUs (Intel Xeon).", "r²SCAN relaxation (17 atoms, 36 k-points, 5 steps): 15 s on 4 vCPUs (Intel Xeon).", "r²SCAN single point with band energies (17 atoms, 36 k-points, bands at 45 k-points): 13 s on 16 vCPUs (Intel Xeon).", "r²SCAN single point with band energies, 2 runs (17 atoms, 36 k-points): 28 s (bands at 13 k-points) and 31 s (bands at 11 k-points) on 4 vCPUs (Intel Xeon).", "Together these used 14 vCPU-minutes."]}}